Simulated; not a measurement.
{"formula": "C16H10", "space_group": "P2_1/c", "property": "spin–orbit splittings at the band edges", "method": {"name": "r²SCAN with spin–orbit coupling", "program": "dft", "known_error": "In our tests on 11 semiconductors with no atom heavier than tellurium, r²SCAN's split-off energies were typically 5% under the measured ones (in Carrier and Wei, arXiv:cond-mat/0403409), while its gaps are usually too narrow, and its spin splittings have had only one test against measurement (Sakano et al., arXiv:1205.3005)."}, "notes": ["The bands, and so the gap, were made self-consistent with spin–orbit coupling, with no atom moved.", "The crystal has an inversion, which with time reversal keeps every level twofold, so no band's spins are split.", "Coordinates of k are in the reciprocal axes of the conventional cell.", "The remaining notes are on the crystal's structure and ground state.", "In a crystal of molecules, the gap in r²SCAN+rVV10 was typically 35 to 45% narrower than by G₀W₀ in our tests."], "structure": {"cell": {"a": 6.471, "b": 5.932, "c": 14.202, "beta": 102.69}, "sites": [["C", "4e", 0.0013, 0.2149, 0.1656], ["C", "4e", 0.0962, 0.7112, 0.6037], ["C", "4e", 0.1163, 0.1453, 0.9067], ["C", "4e", 0.1618, 0.5706, 0.3757], ["C", "4e", 0.2113, 0.1478, 0.1761], ["C", "4e", 0.2577, 0.565, 0.6449], ["C", "4e", 0.2811, 0.2052, 0.4471], ["C", "4e", 0.4225, 0.0728, 0.4809], ["H", "4e", 0.0359, 0.6195, 0.8105], ["H", "4e", 0.1321, 0.624, 0.0785], ["H", "4e", 0.3252, 0.6241, 0.3854], ["H", "4e", 0.3384, 0.2623, 0.2076], ["H", "4e", 0.4205, 0.6178, 0.6512]], "relaxed_in": "r²SCAN+rVV10", "starting_structure": "a measured one from the Crystallography Open Database"}, "values": {"r²SCAN_gap_without_the_coupling_eV": 2.37, "r²SCAN_gap_with_the_coupling_eV": 2.37, "valence_top_at": "zone-boundary point k = (0, 0.5, 0)", "conduction_bottom_at": "zone-boundary point k = (0.5, 0, 0)", "valence_spin_splitting_meV": 0, "valence_spin_splitting_coefficient_α_eV_Å": 0, "conduction_spin_splitting_meV": 0, "conduction_spin_splitting_coefficient_α_eV_Å": 0}, "ground_state": {"method": "r²SCAN+rVV10", "program": "dft", "energy_above_hull_meV_per_atom": 300, "magnetic_order": "none"}, "notes_on_the_results": {"notes": ["Without the coupling, neither edge is a threefold level that lies clear of the other bands, so no split-off energy is given."]}, "run_times": {"this_property": ["r²SCAN single point, 2 runs (52 atoms): 7 s (24 k-points) and 9 s (80 k-points) on 16 vCPUs (AMD EPYC).", "r²SCAN single point with band energies, 5 runs (52 atoms, 24 k-points): from 7 s (bands at 8 k-points) to 14 s (bands at 56 k-points) on 16 vCPUs (AMD EPYC), summing to 52 s.", "r²SCAN+SOC single point with band energies (52 atoms, 24 k-points, with a search for the band edges over many further k-points): 15 s on 16 vCPUs (AMD EPYC).", "Together these used 22 vCPU-minutes."]}}